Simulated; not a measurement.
{"formula": "YIr2Si", "space_group": "I4_1/amd", "property": "Mössbauer parameters", "of": {"nucleus": "193Ir"}, "method": {"name": "r²SCAN", "program": "dft", "known_error": "These runs use's own PAW data, which differ from the ground state's."}, "notes": ["Spin–orbit coupling is left out, which can move the gradients at and beside Ir. In our tests it moved some heavy elements' by next to nothing, and Bi's in Bi₂Se₃ by over half."], "caution": "The crystal's structure or ground state is in some doubt; see the notes after the results.", "values": {"sites": {"Ir1": {"isomer_shift_mm_per_s": 0.14, "quadrupole_splitting_mm_per_s": 3.06, "Vzz_1e21_V_per_m2": 19.8, "asymmetry": 0, "Vzz_axis": "along c"}, "Ir2": {"isomer_shift_mm_per_s": 0.04, "quadrupole_splitting_mm_per_s": 2.56, "Vzz_1e21_V_per_m2": 16.6, "asymmetry": 0, "Vzz_axis": "along c"}, "Ir3": {"isomer_shift_mm_per_s": 1.94, "quadrupole_splitting_mm_per_s": -4.02, "Vzz_1e21_V_per_m2": -24.4, "asymmetry": 0.65, "Vzz_axis": "along c (towards a neighbouring Si)"}}, "mean_isomer_shift_mm_per_s": 1.01}, "structure": {"origin_choice": 2, "cell": {"a": 4.059, "c": 34.585}, "sites": [["Y", "8e", 0, 0.25, 0.0502], ["Ir", "4a", 0, 0.75, 0.125], ["Ir", "4b", 0, 0.25, 0.375], ["Ir", "8e", 0, 0.25, 0.2291], ["Si", "8e", 0, 0.25, 0.1619]], "relaxed_in": "r²SCAN", "starting_structure": "a guess, made by putting other elements into another crystal's structure, and relaxing or resizing it with learned potentials"}, "ground_state": {"method": "r²SCAN", "program": "dft", "energy_above_hull_meV_per_atom": 0, "magnetic_order": "none"}, "notes_on_the_results": {"notes": ["The parameters are for atoms at rest. Velocities are for the γ ray of 73 keV. The splitting has the sign of eQVzz, for the ground level's tabulated quadrupole moment Q of +751 mb (Stone, IAEA, INDC(NDS)-0833, 2021). A site's number counts its element's sites in the structure's order.", "By Löwdin's projections in the DFT code, Ir1's d orbitals hold 8.13 electrons, and dxy + dx²−y² − (dxz + dyz)/2 − dz² is −0.19, with z along the axis of Vzz; Ir2's d orbitals hold 8.13 electrons, and dxy + dx²−y² − (dxz + dyz)/2 − dz² is −0.17, with z along the axis of Vzz; Ir3's d orbitals hold 8.11 electrons, and dxy + dx²−y² − (dxz + dyz)/2 − dz² is +0.17, with z along the axis of Vzz. These counts move charge from anions to cations, so they compare only between sites with like neighbours, and to about 0.03 electron. A positive imbalance makes Vzz more positive, but uneven p orbitals, which aren't counted, often outweigh it.", "The isomer shift is against Ir metal, from the density at the nucleus by a straight line that is fitted to the measured shifts of 7 sites. So few sites make the known error itself unsure, and five of them are complex ions, which we calculated in salts of our own choice.", "The remaining notes are on the crystal's structure and ground state.", "Learned potentials relaxed some other structures of this formula and put them higher, and DFT didn't calculate them, so one may still be lower."]}, "run_times": {"this_property": ["r²SCAN single point with electric field gradients (16 atoms, 648 k-points): 97 s on 4 vCPUs (Intel Xeon).", "r²SCAN single point with electric field gradients on a coarser k-mesh as a check (16 atoms, 288 k-points): 32 s on 4 vCPUs (Intel Xeon).", "r²SCAN single point (16 atoms, 288 k-points): 40 s on 4 vCPUs (AMD EPYC).", "Together these used 11 vCPU-minutes."]}}